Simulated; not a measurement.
{"formula": "C14H10Cu2N6O", "space_group": "Pc", "property": "effective masses", "method": {"name": "r²SCAN+rVV10 without spin–orbit coupling or phonons, as the bare bands' conductivity masses, averaged over each edge's carriers at 300 K", "program": "The DFT code and BoltzTraP2 26.3.1"}, "notes": ["A carrier's mass is the harmonic mean over directions.", "The distance to the next band is the least at one k-point, among the states within 0.1 eV of the edge.", "Values are capped at 50 mₑ. A heavier mass is only rough, and the interpolation's noise can make it far too light.", "Coordinates of k are in the reciprocal axes of the conventional cell.", "The remaining notes are on the crystal's structure and ground state.", "r²SCAN binds monovalent Cu in oxides too weakly against divalent Cu and the metal, by about 0.1 eV for each Cu atom in our test against measurement. So it makes Cu₂O unstable against CuO and Cu, though the real one is stable.", "r²SCAN+rVV10 puts Cu's and Ag's filled d levels too high, so such a compound's gap is typically 0.6 to 1.1 eV too narrow, and can close."], "caution": "Some of these results are doubtful; see the notes after them.", "structure": {"cell": {"a": 6.581, "b": 8.496, "c": 14.113, "beta": 105.77}, "sites": [["Cu", "2a", 0, 0.1659, 0], ["Cu", "2a", 0.3642, 0.3301, 0.4825], ["C", "2a", 0.237, 0.1415, 0.5016], ["C", "2a", 0.2464, 0.4703, 0.9854], ["C", "2a", 0.4755, 0.3532, 0.7866], ["C", "2a", 0.5464, 0.3605, 0.703], ["C", "2a", 0.5992, 0.1644, 0.1936], ["C", "2a", 0.5929, 0.2706, 0.8678], ["C", "2a", 0.6302, 0.2746, 0.3586], ["C", "2a", 0.6805, 0.1412, 0.1141], ["C", "2a", 0.7201, 0.2466, 0.275], ["C", "2a", 0.7309, 0.2793, 0.7012], ["C", "2a", 0.8085, 0.2691, 0.6146], ["C", "2a", 0.8397, 0.2007, 0.7871], ["C", "2a", 0.9162, 0.3054, 0.2723], ["C", "2a", 0.9817, 0.2815, 0.1882], ["O", "2a", 0.4382, 0.2911, 0.3455], ["N", "2a", 0.1434, 0.026, 0.5057], ["N", "2a", 0.1661, 0.3506, 0.994], ["N", "2a", 0.6855, 0.3, 0.5281], ["N", "2a", 0.7675, 0.2814, 0.4498], ["N", "2a", 0.7745, 0.1974, 0.869], ["N", "2a", 0.8681, 0.1998, 0.1101], ["H", "2a", 0.1309, 0.3282, 0.1822], ["H", "2a", 0.3343, 0.4146, 0.7911], ["H", "2a", 0.4621, 0.4299, 0.6401], ["H", "2a", 0.445, 0.1183, 0.1922], ["H", "2a", 0.5427, 0.2662, 0.9348], ["H", "2a", 0.5927, 0.0737, 0.0509], ["H", "2a", 0.9215, 0.2469, 0.4621], ["H", "2a", 0.9688, 0.2266, 0.6228], ["H", "2a", 0.9859, 0.1382, 0.7907], ["H", "2a", 1.0152, 0.3721, 0.333]], "relaxed_in": "r²SCAN+rVV10", "starting_structure": "a measured one from the Crystallography Open Database"}, "values": {"electron_mass_mₑ": 7.0, "electron_masses_by_direction_mₑ": {"at 2° from c": 3.0, "at 2° from the normal to the bc plane": 20, "along b": 21}, "electron_density_of_states_mass_mₑ": 9.4, "effective_density_of_conduction_states_at_300_K_per_cm3": 7.3e+20, "conduction_bottom_at": "Γ", "distance_to_the_next_conduction_band_eV": 0.0, "hole_mass_mₑ": 14, "hole_masses_by_direction_mₑ": {"along b": 5.1, "at 18° from [101]": "over 50", "at 23° from [10−1]": "over 50"}, "hole_density_of_states_mass_mₑ": 14, "effective_density_of_valence_states_at_300_K_per_cm3": 1.3e+21, "valence_top_at": "zone-boundary point k = (0, 0.5, 0)", "distance_to_the_next_valence_band_eV": 0.0}, "ground_state": {"method": "r²SCAN+rVV10", "program": "dft", "energy_above_hull_meV_per_atom": 274, "magnetic_order": "none"}, "notes_on_the_results": {"notes": ["The conduction band comes within 0.02 eV of its bottom at the zone-boundary point k = (0, 0.5, 0) too.", "Holes, whose edge lies at the zone-boundary point k = (0, 0.5, 0): 5.11 mₑ along b, 59 at 18° from [101] and 230 at 23° from [10−1], with a harmonic mean of 13.8. Their density-of-states mass, with all bands and valleys, is 13.8 mₑ. At the edge's own wavevector, the next band lies 0.04 eV lower. Among the states within 0.1 eV of the edge, that vertical distance falls to zero.", "HSE06 puts the valence top at zone-boundary point k = (0.5, 0.5, 0), so the holes' masses may differ from these.", "The gap of these bands, 1.10 eV, is well under HSE06's with spin–orbit coupling, 2.15, so their edges may be other states than the real ones, or have other shapes.", "The remaining notes are on the crystal's structure and ground state.", "The crystal's relaxation moved far from the starting structure.", "Its volume ends 6% smaller and its cell's b ends 6% shorter than in the measured structure from which it began."], "on_the_method": {"known_error": "We have no test on bands as narrow as its electrons' and holes', whose masses depend strongly on the functional, and whose real carriers often hop as small polarons."}}, "run_times": {"this_property": ["r²SCAN+rVV10 single point with band energies, 7 runs (66 atoms, 16 k-points): from 15 s (bands at 1 k-point) to 4.1 min (bands at 320 k-points) on 16 vCPUs (AMD EPYC), summing to 15 min.", "BoltzTraP2, band interpolation and Boltzmann transport (66 atoms, 8 bands, 314 irreducible k-points): 10 s on 4 vCPUs (AMD EPYC).", "Together these used 4.0 vCPU-hours."]}}